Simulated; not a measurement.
{"formula": "Sm5Tl3", "space_group": "I4/mcm", "property": "plasma frequency and Fermi velocity", "method": {"name": "r²SCAN", "program": "Our DFT code and BoltzTraP2 26.3.1", "known_error": "In our tests on 28 metals, its plasma frequencies missed the measured ones by 13% in the median and were mostly too high, most of all in the magnets Fe and FeSn, at 1.7 and 2.6 times the measured."}, "notes": ["BoltzTraP2 interpolated the bands from 357 irreducible k-points. The sums over the Fermi surface are at 300 K, without spin–orbit coupling. The plasma frequency is Drude's, unscreened. All electrons are taken to have one mean free path λ, which isn't calculated. Correlations that make electrons heavier are left out.", "These are the figures of the magnetic order that is given, and can change much with that order.", "The remaining notes are on the crystal's structure and ground state.", "Sm is calculated as trivalent, with its 4f electrons held in the core, so their moment and levels are left out. Its PAW file is pslibrary's, regenerated with an added f projector that was set by agreement with VASP.", "The ground state's values with spin–orbit coupling are our DFT code's without it, plus the changes that VASP finds in r²SCAN, since our DFT code can't add it with our PAW files that hold 4f electrons in the core."], "caution": "The crystal's structure or ground state is in some doubt; see the notes after the results.", "values": {"plasma_frequency_eV": 1.95, "rms_fermi_velocity_1e5_m_per_s": 2.85, "resistivity_times_mean_free_path_1e-16_ohm_m2": 42.6, "lowest_plasma_frequency_eV": 1.3, "highest_plasma_frequency_eV": 2.83, "resistivity_times_mean_free_path_along_best_axis_1e-16_ohm_m2": 23.3, "resistivity_times_mean_free_path_along_worst_axis_1e-16_ohm_m2": 72.6, "spin_polarisation_of_current_percent": 18}, "structure": {"cell": {"a": 12.39, "c": 6.23}, "sites": [["Sm", "4b", 0, 0.5, 0.25], ["Sm", "16k", 0.0851, 0.217, 0], ["Tl", "4a", 0, 0, 0.25], ["Tl", "8h", 0.1599, 0.6599, 0]], "relaxed_in": "r²SCAN", "starting_structure": "a calculated one from the Materials Project"}, "ground_state": {"method": "r²SCAN", "program": "our DFT code", "energy_above_hull_meV_per_atom": 0, "magnetic_order_without_4f_moments": "ferromagnetic", "kind_of_order_is_decided_in_this_method": false}, "notes_on_the_results": {"notes": ["The plasma frequency is 1.30 eV in the ab plane and 2.83 along c, with a root mean square of 1.95.", "The resistivity times λ is 72.6 × 10⁻¹⁶ Ω m² in the ab plane and 23.3 along c, with a harmonic mean of 42.6.", "The mean plasma frequency is 1.50 eV for the majority spin and 1.25 eV for the minority spin, which add in squares. In these sums the two spins have 0.41 and 0.13 states per eV and atom, with root-mean-square velocities of 2.51 and 3.70 × 10⁵ m/s. With one relaxation time, the current's spin polarisation is 18%, in favour of the majority spin.", "The remaining notes are on the crystal's structure and ground state.", "Learned potentials relaxed some other structures of this formula and put them higher, and DFT didn't calculate them, so one may still be lower.", "The magnetic order is undecided, since the lowest states are too close to rank with confidence. DFT often gives a metal weak moments, outside its 4f shells, that the real one lacks, so this one's may not be real."]}, "run_times": {"this_property": ["Our DFT code, r²SCAN single point with band energies, 5 runs (16 atoms, 180 k-points, spin-polarised): from 46 s (bands at 26 k-points) to 2.2 min (bands at 320 k-points) on 16 vCPUs (AMD EPYC), summing to 7.8 min.", "BoltzTraP2, band interpolation and Boltzmann transport, 3 runs (16 atoms): from 3 s (23 bands, 26 irreducible k-points) to 5 s (23 bands, 357 irreducible k-points) on 4 vCPUs (AMD EPYC), summing to 11 s.", "Together these used 2.1 vCPU-hours."]}}